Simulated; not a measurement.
{"formula": "Co3Pt5", "space_group": "Cmmm", "property": "phonon spectrum", "method": {"name": "harmonic phonons by finite displacements in r²SCAN", "program": "The DFT code for the forces and phonopy 4.13 for the interpolation, with our own scripts for the force constants and sums", "known_error": "In our tests on crystals that r²SCAN makes magnetic metals, the highest optical frequency at Γ, without any longitudinal shift, was typically 4% from the measured one and at worst 19% (12 crystals), but it gave a stable ferromagnet (hcp Co) a large imaginary mode in two programs."}, "notes": ["Those differ slightly, which adds to the error of any difference between the runs, and can by itself fail a check.", "The force constants are from frozen waves at 8 distinct wavevectors, on a superlattice that is at least 13 Å across.", "The electrons are smeared by 0.15 eV, which weakens any anomaly that comes from the Fermi surface.", "The sums over the modes are given whether or not the crystal survives to each temperature, and leave out anharmonicity, thermal expansion, the electrons' part and the spins' part.", "The k-points can move a metal's low modes far: in our tests a denser mesh raised one by half in one metal, and made a large imaginary one real in another.", "An instability that the Fermi surface causes between the calculated wavevectors could be missed, as could a weak one to a uniform strain.", "The Debye temperature is that of a Debye spectrum with the same mean frequency, and can lie far from the usual one, which rests on the sound waves.", "The dispersion's lines are in the reciprocal axes of the conventional cell, and run from Γ up to the wave that doubles the primitive cell. A point with * is interpolated, which is least sure for the lowest branches, and can make a real mode imaginary.", "Wavevectors q are in the reciprocal axes of the conventional cell.", "The values leave out spin–orbit coupling.", "The remaining notes are on the crystal's structure and ground state.", "r²SCAN puts the magnetic metals Cr, Fe and Co too low in energy beside many of their compounds, so one that has been made can seem unstable, most of all where that element is among its competing phases.", "r²SCAN can give a metal moments that are too large, or that the real one lacks, and can choose the wrong order."], "caution": "The crystal's structure or ground state is in some doubt; see the notes after the results.", "structure": {"cell": {"a": 7.619, "b": 7.713, "c": 3.814}, "sites": [["Co", "2a", 0, 0, 0], ["Co", "4j", 0, 0.25, 0.5], ["Pt", "2b", 0.5, 0, 0], ["Pt", "4e", 0.25, 0.25, 0], ["Pt", "4h", 0.2369, 0, 0.5]], "relaxed_in": "r²SCAN", "starting_structure": "a calculated one, made by putting other elements into a structure from the Materials Project or the Crystallography Open Database and relaxing it with the learned potential PET-OMat"}, "values": {"has_imaginary_modes": false, "highest_frequency_cm-1": 238, "optical_frequencies_at_gamma_cm-1": [72, 99, 102, 110, 125, 126, 128, 129, 137, 142, 154, 164, 166, 175, 177, 185, 200, 201, 207, 211, 224], "frequencies_at_zone_boundary_cm-1": {"q = (1/2, 1/2, 0)": [54, 65, 74, 85, 91, 100, 105, 116, 118, 133, 143, 150, 151, 157, 166, 169, 180, 183, 193, 194, 194, 202, 208, 227], "q = (0, 0, 1/2)": [62, 63, 75, 78, 89, 91, 99, 106, 110, 128, 128, 131, 139, 154, 164, 167, 179, 192, 193, 194, 194, 198, 212, 230], "q = (1, 0, 1/2)": [64, 78, 83, 99, 103, 112, 115, 125, 125, 125, 132, 139, 168, 168, 168, 175, 184, 185, 187, 194, 195, 198, 210, 234], "q = (1, 0, 0)": [73, 78, 82, 88, 98, 105, 111, 114, 122, 126, 142, 161, 166, 166, 171, 174, 174, 177, 179, 189, 197, 198, 218, 238], "q = (1/2, 1/2, 1/2)": [74, 77, 85, 87, 95, 98, 100, 121, 121, 129, 139, 139, 149, 154, 165, 165, 180, 181, 182, 195, 197, 201, 209, 230]}, "dispersion_cm-1": {"(ζ, 0, 0)": {"ζ = 0": [0, 0, 0, 72, 99, 102, 110, 125, 126, 128, 129, 137, 142, 154, 164, 166, 175, 177, 185, 200, 201, 207, 211, 224], "ζ = 1/4*": [31, 31, 46, 75, 95, 101, 108, 126, 128, 129, 133, 134, 150, 157, 163, 168, 175, 181, 185, 198, 202, 205, 210, 225], "ζ = 1/2*": [55, 55, 81, 85, 89, 102, 102, 123, 126, 132, 138, 139, 159, 161, 164, 174, 175, 183, 187, 191, 200, 207, 209, 229], "ζ = 3/4*": [69, 71, 84, 90, 93, 104, 113, 115, 121, 128, 141, 150, 163, 167, 170, 176, 176, 178, 182, 193, 194, 201, 216, 235], "ζ = 1": [73, 78, 82, 88, 98, 105, 111, 114, 122, 126, 142, 161, 166, 166, 171, 174, 174, 177, 179, 189, 197, 198, 218, 238]}, "(0, ζ, 0)": {"ζ = 0": [0, 0, 0, 72, 99, 102, 110, 125, 126, 128, 129, 137, 142, 154, 164, 166, 175, 177, 185, 200, 201, 207, 211, 224], "ζ = 1/4*": [28, 28, 45, 76, 101, 101, 110, 111, 114, 132, 139, 141, 151, 159, 163, 167, 173, 178, 184, 198, 200, 204, 211, 225], "ζ = 1/2*": [53, 55, 84, 88, 92, 97, 105, 105, 110, 135, 138, 151, 158, 165, 168, 170, 171, 182, 183, 192, 197, 199, 213, 229], "ζ = 3/4*": [72, 77, 80, 84, 98, 101, 109, 111, 121, 131, 133, 160, 160, 170, 170, 175, 176, 178, 180, 191, 194, 198, 216, 235], "ζ = 1": [73, 78, 82, 88, 98, 105, 111, 114, 122, 126, 142, 161, 166, 166, 171, 174, 174, 177, 179, 189, 197, 198, 218, 238]}, "(0, 0, ζ)": {"ζ = 0": [0, 0, 0, 72, 99, 102, 110, 125, 126, 128, 129, 137, 142, 154, 164, 166, 175, 177, 185, 200, 201, 207, 211, 224], "ζ = 1/8*": [29, 29, 46, 73, 92, 101, 111, 112, 122, 129, 136, 137, 146, 154, 156, 168, 179, 181, 184, 198, 200, 207, 208, 225], "ζ = 1/4*": [54, 55, 72, 78, 88, 95, 98, 112, 115, 125, 134, 135, 144, 151, 158, 170, 184, 184, 186, 195, 199, 206, 206, 227], "ζ = 3/8*": [66, 68, 71, 78, 81, 93, 105, 106, 116, 126, 130, 130, 135, 152, 163, 170, 180, 189, 191, 194, 196, 202, 209, 229], "ζ = 1/2": [62, 63, 75, 78, 89, 91, 99, 106, 110, 128, 128, 131, 139, 154, 164, 167, 179, 192, 193, 194, 194, 198, 212, 230]}}, "density_of_states": {"bin_width_cm-1": 20, "percent_of_modes": [0, 0, 2, 9, 12, 11, 12, 11, 13, 19, 7, 4]}, "mean_frequency_cm-1": 144, "mean_frequency_by_element_cm-1": {"Co": 176, "Pt": 125}, "debye_temperature_of_the_mean_frequency_K": 277, "widest_gap_cm-1": 6, "branch_groups": [{"branches": 23, "range_cm-1": [0, 218], "kinetic_energy_percent": {"Pt": 64, "Co": 36}}, {"branches": 1, "range_cm-1": [224, 238], "kinetic_energy_percent": {"Co": 83, "Pt": 17}}], "zero_point_energy_meV_per_atom": 26.8, "vibrational_free_energy_meV_per_atom": {"50 K": 26, "100 K": 22, "200 K": 1, "298 K": -31, "600 K": -174, "1000 K": -423}, "vibrational_entropy_J_per_K_mol_atoms": {"50 K": 3.7, "100 K": 12.7, "200 K": 26.8, "298 K": 36.2, "600 K": 53.2, "1000 K": 65.8}, "isochoric_heat_capacity_J_per_K_mol_atoms": {"50 K": 8.2, "100 K": 17.5, "200 K": 22.6, "298 K": 23.9, "600 K": 24.7, "1000 K": 24.8}, "isochoric_specific_heat_at_298_K_J_per_g_K": 0.166, "mean_on_site_force_constant_N_per_m": {"Co": 113, "Pt": 202}, "rms_displacement_along_one_axis_at_298_K_Å": {"Co": 0.074, "Pt": 0.062}, "rms_displacement_along_one_axis_at_0_K_Å": {"Co": 0.042, "Pt": 0.028}, "rms_displacement_by_axis_at_298_K_Å": {"Co": {"a": 0.066, "b": 0.078, "c": 0.076}, "Pt": {"a": 0.066, "b": 0.059, "c": 0.06}}}, "ground_state": {"method": "r²SCAN", "program": "dft", "energy_above_hull_meV_per_atom": 16, "magnetic_order": "ferromagnetic"}, "notes_on_the_results": {"notes": ["The zone's boundary is listed only where a wave doubles the cell. The softest mode there has 91% of its kinetic energy on Pt. Pt moves furthest.", "The forces are those of its calculated ferromagnetic order at 0 K.", "The remaining notes are on the crystal's structure and ground state.", "Another structure of this formula, one from Alexandria in space group P4/mmm, lies 16 meV per atom below the crystal.", "Spin–orbit coupling takes the ground state's density of states at the Fermi level from 0.62 to 0.81 per eV per atom. So large a change may come from a sharp peak, and is then unreliable."]}, "run_times": {"this_property": ["r²SCAN single point, 25 runs (spin-polarised): from 17 s (8 atoms, 1,024 k-points) to 14 min (16 atoms, 8×8×8 k-mesh) on 16 vCPUs, summing to 1.8 h.", "r²SCAN single point, 12 runs (spin-polarised): from 7 s (8 atoms, 1,024 k-points) to 22 s (32 atoms, 256 k-points) on one H100 GPU, summing to 2.5 min.", "r²SCAN single point, with its SCF unconverged, 4 runs (8 atoms, 1,024 k-points, spin-polarised): 31 to 67 min each on 4 vCPUs, summing to 3.3 h.", "r²SCAN single point, 3 runs (8 atoms, 1,024 k-points, spin-polarised): 32 to 71 min each on 4 vCPUs (Intel Xeon), summing to 2.7 h.", "r²SCAN single point (8 atoms, 1,024 k-points, spin-polarised): 56 s on one H100 GPU.", "r²SCAN single point, 13 runs (spin-polarised): from 5.8 min (8 atoms, 1,024 k-points) to 2.5 h (32 atoms, 256 k-points) on 16 vCPUs (AMD EPYC), summing to 22 h.", "phonopy, phonon spectrum and thermal properties from given force constants (8 atoms): 1 s on 4 vCPUs (Intel Xeon).", "phonopy, phonon density of states from given force constants (8 atoms): 1 s on 4 vCPUs (Intel Xeon).", "phonopy, phonon dispersion from given force constants (8 atoms): 1 s on 4 vCPUs (Intel Xeon).", "Together these used 406 vCPU-hours and 3.4 min of an H100."]}}